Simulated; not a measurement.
{"title": "SiH₂Cl₂(g) → SiHCl₂* + H*, at two bonded surface atoms (bare Ge and bare Ge) on otherwise H-covered Si(110)", "sort": "dissociative adsorption", "process": "epitaxy on Si from the vapour, or its doping, pretreatment or contamination", "equation": "SiH₂Cl₂(g) → SiHCl₂* + H*", "surface": "H-covered Si(110): unreconstructed. Each dangling bond bears H, except at the reacting site. The site is two bonded surface atoms (Ge and Ge), which are bare. What it costs to uncover a site isn't counted. In the equation, * marks a group on the surface.", "molecules": ["dichlorosilane"], "series": [{"series": "dissociative adsorption, as the site's atoms change (reaction: SiH₂Cl₂(g) → SiHCl₂* + H*; crystal: Si; face: (110); cover of the other sites: H; site: two bonded surface atoms)", "what_changes": "the site's atoms", "here": "at two bonded surface atoms (bare Ge and bare Ge)"}, {"series": "dissociative adsorption, as the face changes (reaction: SiH₂Cl₂(g) → SiHCl₂* + H*; crystal: Si; cover of the other sites: H; site's atoms: Ge and Ge)", "what_changes": "the face", "here": "(110), at two bonded surface atoms (bare Ge and bare Ge)"}, {"series": "dissociative adsorption, as the reaction changes (crystal: Si; face: (110); cover of the other sites: H; at two bonded surface atoms (bare Ge and bare Ge))", "what_changes": "the reaction", "here": "SiH₂Cl₂(g) → SiHCl₂* + H*"}], "method": {"slab": "The slab has 5 atomic layers, and was built at the bulk's r²SCAN+rVV10 lattice constants. Its lowest layer is held, as is the underside's ending of H. The top's reconstruction and cover were chosen, and weren't tested against others. For this record DFT relaxed all but the 24 held atoms of the slab's 82 (Ge₂Si₅₈H₂₂), in a periodic cell of 11.53 by 10.87 Å at 90° (1.25 nm²) that is 27.5 Å high.", "dft": "Plane-wave PAW DFT in our DFT code, with a cutoff of 510 eV (around which the plane waves fade out), a 2×2 mesh of k-points shifted from Γ by 0.5 and 0.5 of a step, Gaussian smearing of 0.02 eV and a dipole correction. Each gas is one molecule in a box, at the same cutoff. Structures were converged on r²SCAN+rVV10's own forces, to 0.03 eV/Å unless a doubt says otherwise, by our optimiser, in which a learned potential only chooses the next point. Each energy is then a single point with a search for lower electronic states, magnetic ones included. The values in HSE06-D3(BJ), rev-vdW-DF2 and RPBE are such single points on r²SCAN+rVV10's structures, and not those methods' own minima or saddles. RPBE has no dispersion term, so can put a state that dispersion binds, as it does a large adsorbed molecule, far too high.", "search": "Paths were searched with the potential PET-MAD (PET-MAD-S 1.6, learned from r²SCAN without spin), with D3(BJ) added. From 2 choices of reacting atoms it relaxed 100 poses with the bonds half made, tried to climb from 9 of them to saddles, and drove the bonds from 10 other starts, and found 9 paths, repeats included. 4 of the lowest paths were then tried in DFT. The record gives one that runs downhill from the gas if there is one, and otherwise the lowest, preferring those without side reactions. Each saddle has a negative curvature in DFT, and was followed down on both sides. A lower path, or another reaction altogether, may exist. Any barrier between the gas and the path's start wasn't searched for in DFT.", "clusters": "A value “on a cluster” is the slab's in HSE06-D3(BJ), plus the named method's less HSE06-D3(BJ)'s on H14Cl2Ge2Si5, which is cut from each structure around the reacting atoms, with H on its 10 cut bonds. A gas is its own cluster. Those runs are our DFT code's, all-electron and scalar-relativistic, with the functionals in x2c-TZVPPall with added diffuse functions, and with no counterpoise correction. CCSD(T) is on restricted Hartree–Fock orbitals, with a frozen core and frozen natural orbitals, in x2c-TZVPPall, and MP2 adds the step to x2c-QZVPPall with diffuse functions, without extrapolating. Whatever the cluster leaves out, such as most of a molecule's binding by dispersion, stays the hybrid's. As a test of the cut, the change from r²SCAN+rVV10 to HSE06-D3(BJ) in the barrier differs by 0.04 eV between cluster and slab, or 6% of that value.", "zero_point_terms": "They are harmonic, from the vibrations of 13 atoms at and around the reacting bonds, with all the others held. Each is for r²SCAN+rVV10's own states, and needn't suit a method whose value is between others.", "warnings": "The optimiser's points go through the program's interface for dynamics, which can warn of a trajectory's energy whenever the search jumps to an unrelated structure. A real change of electronic state at a given structure shows against its single point, and is then listed as a doubt."}, "known_errors": ["This sort of step missed our check against measurements. Against 3 measured activation energies of hydrides' and HCl's sticking on Si(001) and Ge(001), with zero-point terms added and the lowest of our mechanisms for each, r²SCAN+rVV10 was off by 0.33 eV on average (98% of their mean size), and too low in each. On the same structures the error was 0.26 eV (77%) in HSE06-D3(BJ), 0.21 eV (62%) in rev-vdW-DF2, 0.19 eV (57%) in RPBE. An apparent activation energy of sticking is only a rough measure of the saddle's energy from the gas.", "In 94 random steps of this kind, a second search with two to four times the tries found a path more than 0.1 eV lower, or one with no barrier, in 6, where barriers averaged 1.0 eV. Six slower ones hadn't ended, and neither search can find a mechanism that wasn't among its routes.", "On our structures, mostly of non-metals, VASP's single points repeated 133 of r²SCAN+rVV10's barriers to 0.008 eV on average (1% of their mean size), and 159 reaction energies to 0.012 eV (1%). A finer k-mesh moved such values by under 0.01 eV on average (under 1%), and by 0.17 eV at most.", "Energies are electronic ones, extrapolated to no smearing, with no zero-point, thermal or entropy terms and no spin–orbit coupling. They hold for this slab and coverage, and the slab's size wasn't varied for this case."], "reacting_bonds": {"site_and_mechanism": "SiHCl₂ goes to a surface Ge atom and H to the other", "bonds_to_form": ["Si83–Ge2", "H86–Ge5"], "bonds_to_break": ["Si83–H86"]}, "outcome": "One saddle was found on the path.", "values": [{"quantity": "barrier", "definition": "The energy of the saddle less that of the adsorbed complex. The path itself starts 0.04 eV above the latter, and no barrier between those two was calculated.", "eV": {"r²SCAN+rVV10": 0.61, "CCSD(T) on a cluster": 0.78, "HSE06-D3(BJ)": 0.69, "rev-vdW-DF2": 0.76, "RPBE": 0.77, "ωB97M-V on a cluster": 0.8}, "agreement": "The slab's 3 methods with dispersion span 0.15 eV, or 25% of r²SCAN+rVV10's value.", "zero_point_term_to_add_eV": {"r²SCAN+rVV10": -0.02}}, {"quantity": "saddle's energy from the gas", "definition": "The energy of the saddle less that of the reactants apart. It's negative where the saddle lies below the gas's level.", "eV": {"r²SCAN+rVV10": 0.22, "CCSD(T) on a cluster": 0.34, "HSE06-D3(BJ)": 0.14, "rev-vdW-DF2": 0.38, "RPBE": 1.03, "ωB97M-V on a cluster": 0.32}, "agreement": "The slab's 3 methods with dispersion agree on the sign, and span 0.24 eV, or 109% of r²SCAN+rVV10's value. RPBE, without dispersion, has the same sign as r²SCAN+rVV10.", "zero_point_term_to_add_eV": {"r²SCAN+rVV10": -0.02}}, {"quantity": "reverse barrier", "definition": "The energy of the saddle less that of the path's end.", "eV": {"r²SCAN+rVV10": 2.08, "CCSD(T) on a cluster": 2.3, "HSE06-D3(BJ)": 2.15, "rev-vdW-DF2": 1.91, "RPBE": 1.85, "ωB97M-V on a cluster": 2.28}, "agreement": "The slab's 3 methods with dispersion span 0.24 eV, or 12% of r²SCAN+rVV10's value.", "zero_point_term_to_add_eV": {"r²SCAN+rVV10": -0.04}}, {"quantity": "largest rise", "definition": "Each method's own largest rise from one state to a later one, between the reactants and the products, among the states that it calculated. In r²SCAN+rVV10 it's from the adsorbed complex to the saddle.", "eV": {"r²SCAN+rVV10": 0.61, "CCSD(T) on a cluster": 0.78, "HSE06-D3(BJ)": 0.69, "rev-vdW-DF2": 0.76, "RPBE": 1.03, "ωB97M-V on a cluster": 0.8}, "agreement": "The slab's 3 methods with dispersion span 0.15 eV, or 25% of r²SCAN+rVV10's value.", "zero_point_term_to_add_eV": {"r²SCAN+rVV10": -0.02}}, {"quantity": "adsorption energy", "definition": "The energy of the adsorbed complex less that of the reactants apart. It's negative where the gas binds, before it reacts. Only places near the reacting sites were searched.", "eV": {"r²SCAN+rVV10": -0.39, "CCSD(T) on a cluster": -0.44, "HSE06-D3(BJ)": -0.55, "rev-vdW-DF2": -0.38, "RPBE": 0.27, "ωB97M-V on a cluster": -0.48}, "agreement": "The slab's 3 methods with dispersion agree on the sign, and span 0.17 eV, or 44% of r²SCAN+rVV10's value. RPBE, without dispersion, has the opposite sign to r²SCAN+rVV10.", "zero_point_term_to_add_eV": {"r²SCAN+rVV10": 0.0}}, {"quantity": "reaction energy", "definition": "The energy of the path's end less that of the reactants apart. It's negative where the step releases energy. The product is the minimum in which this path ends, and may not be the lowest.", "eV": {"r²SCAN+rVV10": -1.85, "CCSD(T) on a cluster": -1.96, "HSE06-D3(BJ)": -2.01, "rev-vdW-DF2": -1.53, "RPBE": -0.82, "ωB97M-V on a cluster": -1.96}, "agreement": "The slab's 3 methods with dispersion agree on the sign, and span 0.48 eV, or 26% of r²SCAN+rVV10's value. RPBE, without dispersion, has the same sign as r²SCAN+rVV10.", "zero_point_term_to_add_eV": {"r²SCAN+rVV10": 0.02}}], "rate_constants": {"about": "log₁₀ of rates in s⁻¹ over one saddle at one site, by harmonic transition-state theory. Each takes its method's energies, and r²SCAN+rVV10's quantum vibrations of the atoms that the zero-point terms cover, with those under 50 cm⁻¹ raised to that. The spread is that of the methods with dispersion. It isn't the whole error, since tunnelling, other paths, anharmonic motion and the other atoms' entropy are left out. None is given where a barrier is too low for the theory, or from a molecule that the method binds by under 3kT. They haven't been checked against measurements, and aren't rates of growth or etching.", "tables": [{"of": "From the gas over the saddle. It's for a free site and an ideal gas at 1 Torr, and holds while adsorbed molecules mostly desorb again. None is given where they would mostly fill the site.", "rates": [{"celsius": 400, "log10_per_second": {"r²SCAN+rVV10": -1.1, "CCSD(T) on a cluster": -2.0, "HSE06-D3(BJ)": -0.5, "rev-vdW-DF2": -2.2, "RPBE": -7.2, "ωB97M-V on a cluster": -1.8}, "spread_in_decades": 1.7}, {"celsius": 600, "log10_per_second": {"r²SCAN+rVV10": -0.6, "CCSD(T) on a cluster": -1.2, "HSE06-D3(BJ)": -0.1, "rev-vdW-DF2": -1.4, "RPBE": -5.2, "ωB97M-V on a cluster": -1.1}, "spread_in_decades": 1.3}, {"celsius": 800, "log10_per_second": {"r²SCAN+rVV10": -0.2, "CCSD(T) on a cluster": -0.7, "HSE06-D3(BJ)": 0.2, "rev-vdW-DF2": -0.9, "RPBE": -4.0, "ωB97M-V on a cluster": -0.6}, "spread_in_decades": 1.1}, {"celsius": 1000, "log10_per_second": {"r²SCAN+rVV10": 0.1, "CCSD(T) on a cluster": -0.3, "HSE06-D3(BJ)": 0.4, "rev-vdW-DF2": -0.5, "RPBE": -3.1, "ωB97M-V on a cluster": -0.3}, "spread_in_decades": 0.9}]}, {"of": "From the adsorbed complex over the saddle. The molecule can desorb instead, so this doesn't rank gases by how readily they react.", "rates": [{"celsius": 400, "log10_per_second": {"r²SCAN+rVV10": 7.1, "CCSD(T) on a cluster": 5.9, "HSE06-D3(BJ)": 6.5, "rev-vdW-DF2": 6.1, "RPBE": null, "ωB97M-V on a cluster": 5.8}, "spread_in_decades": 1.3}, {"celsius": 600, "log10_per_second": {"r²SCAN+rVV10": 8.1, "CCSD(T) on a cluster": 7.2, "HSE06-D3(BJ)": 7.7, "rev-vdW-DF2": 7.3, "RPBE": null, "ωB97M-V on a cluster": 7.1}, "spread_in_decades": 1.0}, {"celsius": 800, "log10_per_second": {"r²SCAN+rVV10": 8.8, "CCSD(T) on a cluster": 8.0, "HSE06-D3(BJ)": 8.4, "rev-vdW-DF2": 8.1, "RPBE": null, "ωB97M-V on a cluster": 7.9}, "spread_in_decades": 0.9}, {"celsius": 1000, "log10_per_second": {"r²SCAN+rVV10": 9.2, "CCSD(T) on a cluster": 8.6, "HSE06-D3(BJ)": 8.9, "rev-vdW-DF2": 8.7, "RPBE": null, "ωB97M-V on a cluster": 8.5}, "spread_in_decades": 0.7}]}, {"of": "Backwards from the path's end over the saddle.", "rates": [{"celsius": 400, "log10_per_second": {"r²SCAN+rVV10": -2.4, "CCSD(T) on a cluster": -4.1, "HSE06-D3(BJ)": -3.0, "rev-vdW-DF2": -1.2, "RPBE": -0.7, "ωB97M-V on a cluster": -4.0}, "spread_in_decades": 2.9}, {"celsius": 600, "log10_per_second": {"r²SCAN+rVV10": 1.1, "CCSD(T) on a cluster": -0.2, "HSE06-D3(BJ)": 0.7, "rev-vdW-DF2": 2.1, "RPBE": 2.4, "ωB97M-V on a cluster": -0.1}, "spread_in_decades": 2.3}, {"celsius": 800, "log10_per_second": {"r²SCAN+rVV10": 3.3, "CCSD(T) on a cluster": 2.3, "HSE06-D3(BJ)": 3.0, "rev-vdW-DF2": 4.1, "RPBE": 4.4, "ωB97M-V on a cluster": 2.3}, "spread_in_decades": 1.8}, {"celsius": 1000, "log10_per_second": {"r²SCAN+rVV10": 4.8, "CCSD(T) on a cluster": 4.0, "HSE06-D3(BJ)": 4.5, "rev-vdW-DF2": 5.5, "RPBE": 5.7, "ωB97M-V on a cluster": 4.0}, "spread_in_decades": 1.5}]}]}, "states": {"about": "All of these are r²SCAN+rVV10's, unless a key names another method. An atom's number is its place in the cell, and a bonded neighbour is any atom within about 1.3 times the sum of the covalent radii, which at a saddle can be a mere contact. Energies count from the surface before the step, with any arriving gas far away. An imaginary wavenumber is from DFT's curvature along a direction that the optimiser's model gave, so its size is a lower limit. Stiff vibrations are the harmonic ones above 1300 cm⁻¹, of the atoms around the reacting bonds alone. Bader's charges are left out where their basins were doubtful, and on a slab with covalent bonds between like atoms, where their signs can mislead. Löwdin's are on another scale, and are too positive by the electrons that their orbitals miss, as their mean shows. A slab's gap and edges are those of the whole thin slab at its k-points, surface states and underside included, so they aren't the material's own. Those points omit Γ, so they can overstate even the slab's gap, and serve only to compare states. Where a molecule has no bound empty level, its LUMO is a state of its box. The dipole is the whole cell's, and is positive where its positive end is on top.", "in_order": [{"state": "the surface before the step", "is": "a minimum", "stiff_vibrations_per_cm": [2130, 2158], "bonded_neighbours_Å": {"Ge2": "Ge5 2.40, Si4 2.44, Si14 2.52", "Ge5": "Si3 2.38, Si17 2.38, Ge2 2.40"}, "loewdin_charges_e": {"Ge2": -0.13, "Ge5": 0.16, "mean of all atoms": 0.04}, "gap_eV": {"r²SCAN+rVV10": 1.15, "HSE06-D3(BJ)": 1.58}, "band_edges_from_the_vacuum_eV": {"r²SCAN+rVV10": {"highest_filled": -5.23, "lowest_empty": -4.08}, "HSE06-D3(BJ)": {"highest_filled": -5.43, "lowest_empty": -3.86}}, "dipole_e_Å": -0.05}, {"state": "the arriving gas", "is": "a molecule of SiH₂Cl₂", "lengths_Å": {"Si83–H86": 1.47}, "stiff_vibrations_per_cm": [2268, 2280], "bonded_neighbours_Å": {"Si83": "H86 1.47, H87 1.47, Cl84 2.04, Cl85 2.04", "H86": "Si83 1.47"}, "loewdin_charges_e": {"Si83": 0.97, "H86": -0.08, "mean of all atoms": 0.07}, "homo_lumo_gap_eV": {"r²SCAN+rVV10": 7.38, "HSE06-D3(BJ)": 8.03}}, {"state": "the adsorbed complex", "is": "a minimum off the path, the lowest that was found with the gas whole, which may lie at another site", "energy_eV": -0.39, "lengths_Å": {"Si83–H86": 1.5, "H86–Ge5": 2.27, "Si83–Ge5": 3.59}, "stiff_vibrations_per_cm": [2064, 2135, 2158, 2280], "bonded_neighbours_Å": {"Ge5": "Si3 2.38, Si17 2.39, Ge2 2.41", "Si83": "H87 1.47, H86 1.50, Cl84 2.03, Cl85 2.03", "H86": "Si83 1.50"}, "loewdin_charges_e": {"Ge5": 0.15, "Si83": 0.96, "H86": -0.12, "mean of all atoms": 0.04}, "gap_eV": {"r²SCAN+rVV10": 1.27, "HSE06-D3(BJ)": 1.68}, "dipole_e_Å": -0.02}, {"state": "the path's start", "is": "a minimum", "energy_eV": -0.35, "lengths_Å": {"Si83–Ge2": 3.96, "H86–Ge5": 2.25, "Si83–H86": 1.5}}, {"state": "the saddle", "is": "a saddle", "energy_eV": 0.22, "lengths_Å": {"Si83–Ge2": 2.76, "H86–Ge5": 1.7, "Si83–H86": 1.72}, "angles_deg": {"H86–Si83–Ge2": 79, "Si83–H86–Ge5": 107}, "imaginary_wavenumber_per_cm": 128, "stiff_vibrations_per_cm": [1478, 2161, 2162, 2240], "bonded_neighbours_Å": {"Ge2": "Si4 2.41, Si14 2.42, Si83 2.76, Ge5 2.44", "Ge5": "H86 1.70, Si17 2.39, Si3 2.39, Si83 2.75, Ge2 2.44", "Si83": "H87 1.47, H86 1.72, Cl85 2.04, Cl84 2.10, Ge5 2.75, Ge2 2.76", "H86": "Ge5 1.70, Si83 1.72"}, "loewdin_charges_e": {"Ge2": -0.22, "Ge5": 0.1, "Si83": 0.92, "H86": -0.04, "mean of all atoms": 0.04}, "gap_eV": {"r²SCAN+rVV10": 1.61, "HSE06-D3(BJ)": 2.03}, "dipole_e_Å": -0.22}, {"state": "the path's end", "is": "a minimum", "energy_eV": -1.85, "lengths_Å": {"Si83–Ge2": 2.4, "H86–Ge5": 1.54, "Si83–H86": 4.0}, "stiff_vibrations_per_cm": [2068, 2165, 2174, 2247], "bonded_neighbours_Å": {"Ge2": "Si4 2.38, Si14 2.40, Si83 2.40, Ge5 2.42", "Ge5": "H86 1.54, Si3 2.37, Si17 2.39, Ge2 2.42", "Si83": "H87 1.48, Cl84 2.06, Cl85 2.06, Ge2 2.40", "H86": "Ge5 1.54"}, "loewdin_charges_e": {"Ge2": -0.11, "Ge5": 0.05, "Si83": 0.81, "H86": -0.01, "mean of all atoms": 0.04}, "gap_eV": {"r²SCAN+rVV10": 2.04, "HSE06-D3(BJ)": 2.48}, "dipole_e_Å": -0.21}]}, "structures": {"about": "Positions in Å of the reacting groups and the atoms that hold them, with the vacuum along +z. The slab is periodic in its plane, so two bonded atoms may be printed a cell apart. The minima and saddles are r²SCAN+rVV10's.", "the path's start": "Ge2 3.70 1.06 15.34; Si3 7.69 1.32 14.82; Si4 1.94 2.68 14.89; Ge5 5.57 2.38 14.55; Si14 3.88 0.06 13.06; Si17 5.74 4.12 12.93; Si83 5.88 3.33 17.74; Cl84 7.33 4.35 18.74; Cl85 4.04 3.83 18.43; H86 5.96 3.75 16.30; H87 6.10 1.88 17.89", "the saddle": "Ge2 3.74 1.14 15.15; Si3 7.74 1.33 14.84; Si4 1.94 2.72 14.87; Ge5 5.68 2.52 14.61; Si14 3.83 -0.02 13.04; Si17 5.77 4.19 12.91; Si83 5.29 1.97 17.28; Cl84 6.96 2.81 18.22; Cl85 3.68 2.72 18.29; H86 5.58 3.24 16.15; H87 5.58 0.55 17.54", "the path's end": "Ge2 3.82 1.35 14.96; Si3 7.73 1.34 14.88; Si4 1.89 2.73 14.89; Ge5 5.81 2.73 14.92; Si14 3.84 -0.03 13.00; Si17 5.77 4.10 12.96; Si83 3.82 0.30 17.12; Cl84 5.53 0.85 18.13; Cl85 2.21 1.01 18.19; H86 5.81 3.64 16.16; H87 3.75 -1.17 17.19"}, "run_times": ["relaxations with the learned potential PET-MAD and D3(BJ) (82 atoms): 38 s on 8 vCPUs (Intel Xeon).", "search for the step's paths with the learned potential PET-MAD and D3(BJ) (87 atoms): 1,193 s on 16 vCPUs (AMD EPYC).", "r²SCAN+rVV10 relaxation in our DFT code, with the learned potential PET-MAD choosing the steps, 4 runs (82 to 87 atoms): 50 to 157 s each on 16 vCPUs (AMD EPYC, Intel Xeon).", "r²SCAN+rVV10 single point in our DFT code, with a search for lower electronic states, 7 runs (82 to 87 atoms): 72 to 99 s each on 16 vCPUs (AMD EPYC, Intel Xeon).", "r²SCAN+rVV10 relaxation of a molecule in our DFT code, with the learned potential PET-MAD choosing the steps (5 atoms): 17 s on 8 vCPUs (AMD EPYC).", "r²SCAN+rVV10 single point of a molecule in our DFT code, with a search for lower electronic states (5 atoms): 21 s on 8 vCPUs (AMD EPYC).", "r²SCAN+rVV10 search for saddles and their ends in our DFT code, with the learned potential PET-MAD choosing the steps (87 atoms): 651 s on 16 vCPUs (AMD EPYC).", "rev-vdW-DF2 single point of a molecule in our DFT code, with a search for lower electronic states (5 atoms): 11 s on 8 vCPUs (AMD EPYC).", "RPBE single point of a molecule in our DFT code, with a search for lower electronic states (5 atoms): 7 s on 8 vCPUs (AMD EPYC).", "HSE06-D3(BJ) single point of a molecule in our DFT code, with a search for lower electronic states (5 atoms): 16 s on 8 vCPUs (AMD EPYC).", "rev-vdW-DF2 single point in our DFT code, with a search for lower electronic states (82 atoms): 45 s on 16 vCPUs (AMD EPYC).", "RPBE single point in our DFT code, with a search for lower electronic states (82 atoms): 50 s on 16 vCPUs (Intel Xeon).", "HSE06-D3(BJ) single point in our DFT code, with a search for lower electronic states (82 atoms): 18 s on one H200.", "rev-vdW-DF2 single points on 3 structures in our DFT code, with a search for lower electronic states (87 atoms): 208 s on 16 vCPUs (AMD EPYC).", "RPBE single points on 3 structures in our DFT code, with a search for lower electronic states (87 atoms): 131 s on 16 vCPUs (AMD EPYC).", "HSE06-D3(BJ) single points on 3 structures in our DFT code, with a search for lower electronic states (87 atoms): 45 s on one H200.", "r²SCAN+rVV10 force constants by finite differences in our DFT code, 4 runs (82 to 87 atoms): 652 to 779 s each on 16 vCPUs (AMD EPYC, Intel Xeon).", "r²SCAN+rVV10 force constants by finite differences in our DFT code (5 atoms): 58 s on 8 vCPUs (AMD EPYC).", "single points of a molecule or a capped cluster in HSE06-D3(BJ), ωB97M-V, r²SCAN+rVV10, in a triple-zeta basis, in our DFT code, 5 runs (5 to 23 atoms): 3 to 50 s each on 8 vCPUs (AMD EPYC, Intel Xeon).", "CCSD(T) of a molecule or a capped cluster in a triple-zeta basis, with MP2 in a quadruple-zeta one, in our DFT code (18 atoms): 68 s on 16 vCPUs (AMD EPYC).", "CCSD(T) of a molecule or a capped cluster in a triple-zeta basis, with MP2 in a quadruple-zeta one, in our DFT code (5 atoms): 5 s on 8 vCPUs (AMD EPYC).", "CCSD(T) of a molecule or a capped cluster in a triple-zeta basis, with MP2 in a quadruple-zeta one, in our DFT code, 3 runs (23 atoms): 99 to 137 s each on 32 vCPUs (AMD EPYC, Intel Xeon)."]}